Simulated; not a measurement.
{"formula": "Tl4CdV5O15Cl", "space_group": "P4", "property": "relaxed structure and formation energy", "method": {"name": "r²SCAN", "program": "our DFT code", "known_error": "On oxides and halides in our tests, it missed measured formation enthalpies by 0.07 eV per atom and volumes by 1% on average. Its competing phases and elements may have used one too. Put on one zero, their energies agreed within 0.13 meV per atom in nine of ten, but about one magnetic run in fifty ended in another state."}, "notes": ["The values with spin–orbit coupling rest on a further run, with no atom moved. All the others leave it out. In our tests on six compounds, our DFT code and VASP differed by 0.01 eV per atom on average in the coupling's effect on the formation energy.", "The hull is built from a list of measured and predicted phases of these elements, in the same method. Most of those were relaxed by a learned potential and then loosely by DFT, which in a few left the potential's cell as it was.", "In our tests the cohesive energies of 22 transition metals missed by 0.4 eV per atom on average, and a compound carries its elements' errors in proportion.", "Without spin–orbit coupling, which lowers free atoms of Tl, Pb, Bi and Po, the cohesive energy is too high.", "A label such as V1 counts that element's sites, in the structure's order.", "Our list of phases has no other structure of this formula, so none was compared.", "In our tests on thirteen oxides of pentavalent V, the gap in r²SCAN was from 13% narrower than the measured one to 30% wider, and more often wider."], "structure": {"cell": {"a": 9.127, "c": 5.489}, "sites": [["Tl", "4d", 0.163, 0.3167, 0], ["Cd", "1a", 0, 0, 0.5828], ["V", "1b", 0.5, 0.5, 0.541], ["V", "4d", 0.1431, 0.6199, 0.5216], ["O", "1b", 0.5, 0.5, 0.2533], ["O", "2c", 0, 0.5, 0.6265], ["O", "4d", 0.1168, 0.7874, 0.6409], ["O", "4d", 0.1425, 0.6278, 0.224], ["O", "4d", 0.3092, 0.5516, 0.6317], ["Cl", "1a", 0, 0, 0.1105]], "relaxed_in": "r²SCAN", "before_relaxation": {"source": "a measured one from the Crystallography Open Database", "space_group": "P4", "cell": {"a": 9.15, "c": 5.405}, "sites": [["Tl", "4d", 0.1654, 0.3218, 0], ["Cd", "1a", 0, 0, 0.5791], ["V", "1b", 0.5, 0.5, 0.5552], ["V", "4d", 0.1431, 0.6182, 0.5259], ["O", "1b", 0.5, 0.5, 0.2658], ["O", "2c", 0, 0.5, 0.636], ["O", "4d", 0.1164, 0.7881, 0.6394], ["O", "4d", 0.1438, 0.6181, 0.2262], ["O", "4d", 0.3092, 0.5533, 0.6417], ["Cl", "1a", 0, 0, 0.1049]]}}, "values": {"formation_energy_eV_per_atom": -2.111, "energy_above_hull_meV_per_atom": 0, "cohesive_energy_eV_per_atom": 5.06, "band_gap_eV": 2.0, "gap_is_direct": false, "least_direct_gap_eV": 2.02, "density_g_per_cm3": 5.3, "volume_Å3_per_atom": 17.59, "magnetic_order": "none", "formation_energy_with_spin_orbit_eV_per_atom": -2.081, "band_gap_with_spin_orbit_eV": 2.0, "least_direct_gap_with_spin_orbit_eV": 2.02, "dimensions_of_bonding": 3, "is_polar": true, "nearest_neighbours_Å": {"V–O": 1.58, "Cd–O": 2.24, "Cd–Cl": 2.59, "Tl–O": 2.72}, "neighbours": {"Tl": "8 O at 2.72 to 3.36 Å and 1 Cl at 3.31 Å [1 more O at 3.77 Å]", "Cd": "4 O at 2.24 Å and 2 Cl at 2.59 and 2.90 Å [CdO₄Cl₂ octahedron, uneven bonds, angles 82 to 98°]", "V1": "5 O (1 at 1.58 and 4 at 1.87 Å) [VO₅ square pyramid]", "V2": "4 O at 1.64 to 1.80 Å [VO₄ tetrahedron, uneven bonds]", "O1": "1 V at 1.58 Å", "O2 and O5": "2 V at 1.75 to 1.87 Å (143 to 144° apart) and 2 Tl at 3.04 to 3.30 Å", "O3": "1 V at 1.68 Å, 1 Cd at 2.24 Å (V–O–Cd 143°) and 1 Tl at 2.72 Å", "O4": "1 V at 1.64 Å and 3 Tl (1 at 2.77, 1 at 3.09 and 1 at 3.10 Å)", "Cl": "2 Cd at 2.59 and 2.90 Å (180° apart) and 4 Tl at 3.31 Å"}, "shortest_distances_of_other_pairs_Å": {"V–V": 3.41, "Tl–V": 3.65, "Cd–V": 3.72, "Tl–Cd": 3.98}, "lowest_mixture_of_other_formulas": [{"formula": "Tl3V5O14", "space_group": "P31m", "share_of_atoms": 0.604, "formation_energy_eV_per_atom": -2.242, "structure_is_from": "the Materials Project"}, {"formula": "Cd2V2O7", "space_group": "C2/m", "share_of_atoms": 0.211, "formation_energy_eV_per_atom": -2.172, "structure_is_from": "the Materials Project"}, {"formula": "Tl4V2O7", "space_group": "P-3m1", "share_of_atoms": 0.107, "formation_energy_eV_per_atom": -1.869, "structure_is_from": "the Materials Project"}, {"formula": "TlCl", "space_group": "Cmcm", "share_of_atoms": 0.077, "formation_energy_eV_per_atom": -1.178, "structure_is_from": "the Materials Project"}], "energy_above_that_mixture_meV_per_atom": -5}, "measured": ["Measured at an unlisted temperature: a = 9.150 Å and c = 5.405 Å (Zeitschrift für Naturforschung B 52, 453, 1997; COD 2002828). The relaxed volume is 1.0% larger. In the measured cell, the relaxed fractional coordinates put every atom within 0.09 Å of its measured place.", "Measured: volume 17.40 Å³/atom (diffraction)."], "notes_on_the_results": {"notes": ["DFT reaches this structure both by itself and after a learned potential has taken the relaxation's first steps. No distortion of lower symmetry was looked for, except any that an order of spins or orbitals brings, so the crystal may be unstable against one.", "Through its 8 O and 1 Cl, Tl shares faces with 3 Tl and 1 Cd, edges with 2 Tl and 4 V, and corners with 1 Tl, 1 Cd and 3 V. Through its 4 O and 2 Cl, Cd shares faces with 4 Tl, and corners with 4 Tl, 2 Cd (Cd–Cl–Cd 180°) and 4 V. Through its 5 O, V1 shares edges with 4 Tl, and corners with 4 V (V–O–V 144°). Through its 4 O, V2 shares edges with 3 Tl, and corners with 3 Tl, 1 Cd and 2 V (V–O–V 143 to 144°).", "The formation energy is relative to hcp Tl, hcp Cd, bcc V, O₂ molecules and Cl₂ molecules.", "No moments survive from a start with parallel spins.", "The band gap is indirect, from a point near k = (0.17, 0, 0) to Z. The least direct gap lies at Γ. Here k is in the reciprocal axes of the conventional cell."]}, "run_times": {"relaxation_and_ground_state": ["The learned potential PET-OMat, first guess at the structure, which DFT may not use (26 atoms): 11 s on 4 vCPUs (AMD EPYC).", "Our DFT code, r²SCAN single point, 3 runs (26 atoms): from 16 s (16 k-points) to 44 s (24 k-points, spin-polarised) on 4 vCPUs (AMD EPYC), summing to 97 s.", "Our DFT code, r²SCAN relaxation, 4 runs (26 atoms): from 10 s (16 k-points, 3 steps) to 27 s (24 k-points, 10 steps) on 16 vCPUs (AMD EPYC), summing to 70 s.", "Our DFT code, r²SCAN single point with band energies, 2 runs (26 atoms, 24 k-points): 19 s (bands at 24 k-points) and 20 s (bands at 27 k-points) on 16 vCPUs (AMD EPYC).", "Our DFT code, r²SCAN+SOC single point with band energies (26 atoms, 16 k-points, bands at 11 k-points): 32 s on 16 vCPUs (AMD EPYC).", "Together these used 45 vCPU-minutes."]}}